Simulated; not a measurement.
{"formula": "MnPd3", "space_group": "Pm-3m", "property": "Bader charges", "method": {"name": "r²SCAN, with Bader's analysis of the density", "program": "our DFT code", "known_error": "In our tests on over 100 crystals, our DFT code's and VASP's mean charges of an element differed by 0.01 e in the median, and by about 0.3 e at most, in perchlorates, where our DFT code's match a calculation with all the electrons."}, "notes": ["A Bader charge is not an oxidation state: in a salt it's usually smaller, and in an alloy it also counts how the atoms share the space.", "Our own script averages the atoms' charges, and gives any maximum of the density on a bond between two like atoms of a non-metal or metalloid to those atoms.", "Electrons between the atoms, as in an electride, count as an atom's unless the density has a maximum there.", "The remaining notes are on the crystal's structure and ground state.", "r²SCAN can give a metal moments that are too large, or that the real one lacks, and can choose the wrong order."], "caution": "The crystal's structure or ground state is in some doubt; see the notes after the results.", "structure": {"cell": {"a": 3.901}, "sites": [["Mn", "1a", 0, 0, 0], ["Pd", "3c", 0, 0.5, 0.5]], "relaxed_in": "r²SCAN", "starting_structure": "a calculated one from the Open Quantum Materials Database"}, "values": {"mean_charges_e": {"Mn": 0.98, "Pd": -0.33}, "mean_basin_volumes_Å3": {"Mn": 10.8, "Pd": 16.2}}, "ground_state": {"method": "r²SCAN", "program": "our DFT code", "energy_above_hull_meV_per_atom": 0, "magnetic_order": "antiferromagnetic", "kind_of_order_is_decided_in_this_method": false}, "notes_on_the_results": {"notes": ["The remaining notes are on the crystal's structure and ground state.", "The magnetic order is undecided, since the lowest states are too close to rank with confidence."]}, "run_times": {"this_property": ["Our DFT code, r²SCAN single point with Bader charges (16 atoms, 864 k-points, spin-polarised): 36 s on 16 vCPUs (AMD EPYC)."]}}